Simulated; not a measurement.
{"formula": "C12H8AgF6N6P", "space_group": "P-1", "property": "band gap", "method": {"name": "HSE06, without phonons or spin–orbit coupling, but for the values that name the coupling", "program": "dft", "known_error": "In our tests on 80 compounds of Cu or Ag, HSE06 missed the measured gap by 0.35 eV on average, and was usually too narrow."}, "notes": ["Coordinates of k are in the reciprocal axes of the conventional cell."], "structure": {"cell": {"a": 7.39, "b": 7.347, "c": 7.712, "alpha": 64.16, "beta": 75.63, "gamma": 85.45}, "sites": [["Ag", "1a", 0, 0, 0], ["C", "2i", 0.1434, 0.6202, 0.9255], ["C", "2i", 0.3077, 0.7584, 0.8454], ["C", "2i", 0.3695, 0.1552, 0.313], ["C", "2i", 0.396, 0.9768, 0.291], ["C", "2i", 0.4271, 0.0614, 0.7988], ["C", "2i", 0.4801, 0.7094, 0.7564], ["P", "1g", 0, 0.5, 0.5], ["N", "2i", 0.0263, 0.3007, 0.0509], ["N", "2i", 0.1734, 0.4246, 0.9731], ["N", "2i", 0.282, 0.9321, 0.8656], ["H", "2i", 0.2338, 0.1891, 0.3831], ["H", "2i", 0.2823, 0.8682, 0.3414], ["H", "2i", 0.3994, 0.1984, 0.8201], ["H", "2i", 0.5048, 0.4313, 0.2582], ["F", "2i", 0.0448, 0.6635, 0.5733], ["F", "2i", 0.1433, 0.3469, 0.6173], ["F", "2i", 0.1695, 0.5977, 0.304]], "relaxed_in": "r²SCAN+rVV10", "starting_structure": "a measured one from the Crystallography Open Database"}, "values": {"band_gap_eV": 1.6, "gap_type": "indirect, but nearly direct", "valence_top_at": "zone-boundary point k = (0.5, 0, 0.5)", "conduction_bottom_at": "Γ", "least_direct_gap_eV": 1.62, "least_direct_gap_at": "Γ", "band_gap_with_spin_orbit_eV": 1.59}, "ground_state": {"method": "r²SCAN+rVV10", "program": "dft", "energy_above_hull_meV_per_atom": 275, "band_gap_eV": 0.52, "magnetic_order": "none"}, "notes_on_the_results": {"notes": ["The gap with spin–orbit coupling is HSE06's, less the 0.01 eV that the coupling takes from the gap in r²SCAN on this structure."]}, "run_times": {"this_property": ["HSE06 single point with band energies (34 atoms, 48 k-points, bands at 7 k-points): 34 s on 32 vCPUs (AMD EPYC).", "r²SCAN single point, 2 runs (34 atoms): 7 s (3×3×3 k-mesh) and 18 s (120 k-points) on 16 vCPUs (AMD EPYC).", "r²SCAN single point with band energies, 2 runs (34 atoms, 80 k-points): 16 s (bands at 77 k-points) and 29 s (bands at 202 k-points) on 16 vCPUs (AMD EPYC).", "r²SCAN+SOC single point with band energies (34 atoms, 48 k-points, with a search for the band edges over many further k-points): 25 s on 16 vCPUs (AMD EPYC).", "Together these used 43 vCPU-minutes.", "Of these, the runs added for a study of the band edges with spin–orbit coupling (methods run: r²SCAN, r²SCAN+SOC) used 25 vCPU-minutes.", "A calculation may also rest on runs that weren't added for it."]}}